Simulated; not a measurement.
{"formula": "LiTlRu2O8", "space_group": "R-3", "property": "relaxed structure and formation energy", "method": {"name": "r²SCAN", "program": "our DFT code", "known_error": "On oxides and halides in our tests, it missed measured formation enthalpies by 0.07 eV per atom and volumes by 1% on average. Its competing phases and elements may have used any of our builds. Put on one zero, their energies agreed within 0.13 meV per atom in nine of ten, but about one magnetic run in fifty ended in another state."}, "notes": ["A learned potential took the relaxation's first steps, and DFT finished it. No distortion of lower symmetry was looked for, except any that an order of spins or orbitals brings, so the crystal may be unstable against one.", "The values with spin–orbit coupling rest on a further run, with no atom moved and the spins started along c. All the others leave it out. In our tests on six compounds, our DFT code and VASP differed by 0.01 eV per atom on average in the coupling's effect on the formation energy.", "The hull is built from a list of measured and predicted phases of these elements, in the same method. Most of those were relaxed by a learned potential and then loosely by DFT, which in a few left the potential's cell as it was.", "In our tests the cohesive energies of 22 transition metals missed by 0.4 eV per atom on average, and a compound carries its elements' errors in proportion.", "Without spin–orbit coupling, which lowers free atoms of Tl, Pb, Bi and Po, the cohesive energy is too high.", "The states at the Fermi level are averaged over about 0.1 eV.", "A label such as O1 counts that element's sites, in the structure's order.", "The formation energy is relative to bcc Li, hcp Tl, hcp Ru and O₂ molecules.", "Our list of phases has no other structure of this formula, so none was compared.", "Without a U, r²SCAN can turn an insulating oxide or halide with moments into a metal.", "The magnetic orders were compared without spin–orbit coupling, which is strong on Ru, and can change which is lowest.", "r²SCAN can give a metal moments that are too large, or that the real one lacks, and can choose the wrong order."], "caution": "Some of these results are doubtful; see the notes after them.", "values": {"formation_energy_eV_per_atom": -0.991, "energy_above_hull_meV_per_atom": 106, "cohesive_energy_eV_per_atom": 4.24, "band_gap_eV": 0.0, "states_at_fermi_level_per_eV_per_atom": 0.41, "unenhanced_sommerfeld_coefficient_mJ_per_K2_per_mol_of_atoms": 0.97, "density_g_per_cm3": 5.06, "volume_Å3_per_atom": 14.82, "magnetic_order": "ferromagnetic", "kind_of_order_is_decided_in_this_method": false, "net_moment_μB_per_formula_unit": 2.0, "formation_energy_with_spin_orbit_eV_per_atom": -0.975, "band_gap_with_spin_orbit_eV": 0.0, "states_at_fermi_level_with_spin_orbit_per_eV_per_atom": 0.41, "dimensions_of_bonding": 3, "is_polar": false, "nearest_neighbours_Å": {"Ru–O": 1.72, "Li–O": 2.11, "Tl–O": 3.02}, "neighbours": {"Li": "6 O at 2.11 Å [LiO₆ octahedron]", "Tl": "12 O (6 at 3.02 and 6 at 3.16 Å) [TlO₁₂ cuboctahedron]", "Ru": "4 O (3 at 1.72 and 1 at 1.73 Å) [RuO₄ tetrahedron, angles 106 to 112°]", "O1": "1 Ru at 1.73 Å and 3 Tl at 3.02 Å", "O2": "1 Ru at 1.72 Å, 1 Li at 2.11 Å and 1 Tl at 3.16 Å"}, "shortest_distances_of_other_pairs_Å": {"Li–Ru": 3.45, "Tl–Ru": 3.66}, "lowest_mixture_of_other_formulas": [{"formula": "Tl2Ru2O7", "space_group": "Fd-3m", "share_of_atoms": 0.458, "formation_energy_eV_per_atom": -1.04, "structure_is_from": "the Materials Project"}, {"formula": "LiRuO3", "space_group": "Pnna", "share_of_atoms": 0.417, "formation_energy_eV_per_atom": -1.48, "structure_is_from": "our own calculations"}, {"formula": "O2", "space_group": "C2/m", "share_of_atoms": 0.125, "formation_energy_eV_per_atom": -0.028, "structure_is_from": "the Materials Project"}], "energy_above_that_mixture_meV_per_atom": 106}, "structure": {"cell": {"a": 5.199, "c": 22.795}, "sites": [["Li", "3a", 0, 0, 0], ["Tl", "3b", 0, 0, 0.5], ["Ru", "6c", 0, 0, 0.2587], ["O", "6c", 0, 0, 0.1826], ["O", "18f", 0.0097, 0.355, 0.3867]], "relaxed_in": "r²SCAN", "before_relaxation": {"source": "a calculated one from the Alexandria database", "space_group": "R-3", "cell": {"a": 5.322, "c": 24.137}, "sites": [["Li", "3a", 0, 0, 0], ["Tl", "3b", 0, 0, 0.5], ["Ru", "6c", 0, 0, 0.2598], ["O", "6c", 0, 0, 0.1867], ["O", "18f", 0.0093, 0.3634, 0.3855]]}}, "notes_on_the_results": {"notes": ["Through its 6 O, Li shares corners with 6 Tl and 6 Ru. Through its 12 O, Tl shares edges with 6 Tl and 6 Ru, and corners with 6 Li. Through its 4 O, Ru shares edges with 3 Tl, and corners with 3 Li.", "The magnetic order is undecided, since the lowest states are too close to rank with confidence.", "A distortion to a lower symmetry strains the crystal by up to 2.1% and shifts atoms by up to 0.05 Å, which is averaged out in the structure that is given."]}, "run_times": {"relaxation_and_ground_state": ["The learned potential PET-MAD, first guess at the structure, which DFT may not use (12 atoms): 13 s on 4 vCPUs (AMD EPYC).", "Our DFT code, r²SCAN single point, 6 runs (12 atoms): from 9 s (108 k-points, light settings) to 16 s (128 k-points, spin-polarised, light settings) on 4 vCPUs (Intel Xeon), summing to 73 s.", "Our DFT code, r²SCAN single point, 22 runs (spin-polarised): from 8 s (12 atoms, 81 k-points, light settings) to 61 s (24 atoms, 324 k-points) on 16 vCPUs (Intel Xeon), summing to 6.1 min.", "Our DFT code, r²SCAN relaxation, 8 runs (spin-polarised): from 14 s (12 atoms, 500 k-points, 2 steps) to 2.4 min (12 atoms, 224 k-points, 10 steps) on 16 vCPUs (Intel Xeon), summing to 7.8 min.", "Our DFT code, r²SCAN single point with band energies, 3 runs (12 atoms, 550 k-points, spin-polarised): from 32 s (bands at 45 k-points) to 58 s (bands at 686 k-points) on 16 vCPUs (Intel Xeon), summing to 2.4 min.", "Our DFT code, r²SCAN single point with density of states (12 atoms, 108 k-points, 864-point k-mesh for the density of states, spin-polarised): 23 s on 16 vCPUs (Intel Xeon).", "Our DFT code, r²SCAN+SOC single point with density of states (12 atoms, 108 k-points, 864-point k-mesh for the density of states): 76 s on 16 vCPUs (Intel Xeon).", "Together these used 4.9 vCPU-hours."]}}